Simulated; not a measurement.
{"formula": "C16H16N4O3", "space_group": "P-1", "property": "effective masses", "method": {"name": "r²SCAN+rVV10 without spin–orbit coupling or phonons, as the bare bands' conductivity masses, averaged over each edge's carriers at 300 K", "program": "The DFT code and BoltzTraP2 26.3.1"}, "notes": ["A carrier's mass is the harmonic mean over directions.", "The distance to the next band is the least at one k-point, among the states within 0.1 eV of the edge.", "A density-of-states mass gives the effective density of states at 300 K, and can lie under the conductivity mass where a band isn't parabolic.", "Values are capped at 50 mₑ. A heavier mass is only rough, and the interpolation's noise can make it far too light.", "Coordinates of k are in the reciprocal axes of the conventional cell.", "The remaining notes are on the crystal's structure and ground state.", "In a crystal of molecules, the gap in r²SCAN+rVV10 was typically 35 to 45% narrower than by G₀W₀ in our tests."], "structure": {"cell": {"a": 6.928, "b": 8.43, "c": 13.477, "alpha": 104.92, "beta": 96.45, "gamma": 102.82}, "sites": [["C", "2i", 0.011, 0.3372, 0.3409], ["C", "2i", 0.0074, 0.2133, 0.1588], ["C", "2i", 0.0614, 0.3562, 0.2482], ["C", "2i", 0.0916, 0.9462, 0.8354], ["C", "2i", 0.0913, 0.8221, 0.6508], ["C", "2i", 0.1404, 0.9667, 0.7417], ["C", "2i", 0.2199, 0.8382, 0.3616], ["C", "2i", 0.2467, 0.4922, 0.9634], ["C", "2i", 0.2597, 0.9795, 0.4496], ["C", "2i", 0.2718, 0.8581, 0.2685], ["C", "2i", 0.3518, 0.1413, 0.4412], ["C", "2i", 0.3626, 0.0189, 0.2609], ["C", "2i", 0.3913, 0.287, 0.529], ["C", "2i", 0.3866, 0.5691, 0.8202], ["C", "2i", 0.4031, 0.1607, 0.3468], ["C", "2i", 0.4583, 0.7758, 0.9972], ["H", "2i", 0.0504, 0.4444, 0.4111], ["H", "2i", 0.1225, 0.0547, 0.904], ["H", "2i", 0.1139, 0.3459, 0.0687], ["H", "2i", 0.1424, 0.4783, 0.2425], ["H", "2i", 0.1486, 0.7149, 0.3688], ["H", "2i", 0.1783, 0.3693, 0.904], ["H", "2i", 0.2512, 0.1058, 0.6628], ["H", "2i", 0.2422, 0.7481, 0.2005], ["H", "2i", 0.2965, 0.4418, 0.7769], ["H", "2i", 0.3402, 0.6599, 0.7843], ["H", "2i", 0.3623, 0.862, 0.994], ["H", "2i", 0.402, 0.0331, 0.1874], ["H", "2i", 0.4018, 0.1778, 0.0285], ["H", "2i", 0.4723, 0.2871, 0.3432], ["H", "2i", 0.4909, 0.7704, 0.0771], ["H", "2i", 0.4555, 0.4248, 0.1835], ["O", "2i", 0.0492, 0.2242, 0.0662], ["O", "2i", 0.2315, 0.1212, 0.7378], ["O", "2i", 0.221, 0.5175, 0.0557], ["N", "2i", 0.1311, 0.827, 0.5544], ["N", "2i", 0.2167, 0.9738, 0.5474], ["N", "2i", 0.3583, 0.6072, 0.9281], ["N", "2i", 0.425, 0.4084, 0.599]], "relaxed_in": "r²SCAN+rVV10", "starting_structure": "a measured one from the Crystallography Open Database"}, "values": {"electron_mass_mₑ": 44, "electron_masses_by_direction_mₑ": {"at 2° from a": 17, "at 4° from [01−1]": "over 50", "at 28° from [111]": "over 50"}, "electron_density_of_states_mass_mₑ": 13, "effective_density_of_conduction_states_at_300_K_per_cm3": 1.2e+21, "conduction_bottom_at": "zone-boundary point k = (0.5, −0.5, 0.5)", "distance_to_the_next_conduction_band_eV": 0.0, "hole_mass_mₑ": 27, "hole_masses_by_direction_mₑ": {"at 5° from a": 11, "at 9° from b": "over 50", "at 5° from the normal to the ab plane": "over 50"}, "hole_density_of_states_mass_mₑ": 10, "effective_density_of_valence_states_at_300_K_per_cm3": 8.4e+20, "valence_top_at": "zone-boundary point k = (0.5, −0.5, 0)", "distance_to_the_next_valence_band_eV": 0.12}, "ground_state": {"method": "r²SCAN+rVV10", "program": "dft", "energy_above_hull_meV_per_atom": 246, "magnetic_order": "none"}, "notes_on_the_results": {"notes": ["Electrons, whose edge lies at the zone-boundary point k = (0.5, −0.5, 0.5): 16.9 mₑ at 2° from a, 160 at 4° from [01−1] and 340 at 28° from [111], with a harmonic mean of 43.9. Their density-of-states mass, with all bands and valleys, is 13.2 mₑ. At the edge's own wavevector, the next band lies 0.11 eV higher. Among the states within 0.1 eV of the edge, that vertical distance falls to zero.", "The valence band comes within 0.02 eV of its top at the zone-boundary point k = (0.5, −0.5, 0.5) too.", "Holes, whose edge lies at the zone-boundary point k = (0.5, −0.5, 0): 11.4 mₑ at 5° from a, 51 at 9° from b and 490 at 5° from the normal to the ab plane, with a harmonic mean of 27.4. Their band comes within 0.02 eV of that edge at the zone-boundary point k = (0.5, −0.5, 0.5), where the gap counts as direct. Their density-of-states mass, with all bands and valleys, is 10.4 mₑ. At the edge's own wavevector, the next band lies 0.30 eV lower. Among the states within 0.1 eV of the edge, that vertical distance falls to about 0.12 eV."], "on_the_method": {"known_error": "We have no test on crystals of molecules or on bands as narrow as its electrons' and holes', whose masses depend strongly on the functional, and whose real carriers often hop as small polarons."}}, "run_times": {"this_property": ["r²SCAN+rVV10 single point with band energies, 4 runs (78 atoms, 18 k-points): from 60 s (bands at 46 k-points) to 2.2 min (bands at 320 k-points) on 16 vCPUs (Intel Xeon), summing to 6.6 min.", "BoltzTraP2, band interpolation and Boltzmann transport (78 atoms, 6 bands, 130 irreducible k-points): 4 s on 4 vCPUs (AMD EPYC).", "Together these used 1.8 vCPU-hours."]}}